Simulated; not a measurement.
{"title": "A matched pair for the selective deposition of Mo: MoO₂Cl₂, with HBpin as the inhibitor, on Mo(110) and on SiO₂", "precursor": "MoO₂Cl₂ [dichlorodioxomolybdenum]", "inhibitor": "HBpin [pinacolborane]", "series": ["Selective deposition: MoO₂Cl₂ [dichlorodioxomolybdenum], after each inhibitor, on two surfaces. The first is bare Mo(110), and the second is amorphous SiO₂ with 4.1 OH per nm²"], "method": "Plane-wave PAW DFT, on periodic slabs. Learned potentials quenched any glass and proposed the poses and paths, and r²SCAN+rVV10 refined the lowest, so it gives the structures, bond lengths and charges. The other functionals' energies are single points on those structures, with hybrids only where the slab has a gap. A lower pose or path may exist, and only a few sorts of first reaction were searched. On a layer those were up to three sorts at what is left of the surface, and one attack on the inhibitor.", "known_errors": "Such calculations failed our test of whether they predict a measured selectivity. A kinetic rule, which we fixed beforehand, turned their energies into a call of growth on one surface, on the other, or with no selectivity. It was right for 22 of 50 published cases (44%), where always saying “no selectivity” is right for 25. Of the 25 selective cases it got 6 and had 3 backwards, and it called 9 of the other 25 selective. Where all the functionals agreed it was right for 19 of 38. On 24 further cases it got 11, as does that same guess. This tests the slabs, the energies and that rule together, and says nothing of any one energy's accuracy. The simpler comparisons of rates that are given here weren't tested themselves, and neither they nor the methods' agreement should be read as a forecast of whether or where a film grows. Each surface is one small, ideal patch, which is taken to stay as it is. A rate is that of the most reactive site that was found, however scarce, so a face with few such sites can seem as reactive as one with many. Steps, grain boundaries, dirt, later reactions, the precursor's decomposition in the gas and the growth of nuclei are left out, so a ratio of first steps' rates isn't a film's selectivity. This method's transition states missed our check against measurements: r²SCAN+rVV10 put 18 of 19, mostly of small molecules on silicon and metals, lower against the gas than experiments do, and was off by 0.38 eV on average (76% of their mean size, or 3.7 decades in a rate at 250 °C), and rev-vdW-DF2 by 0.30 eV (59%). A second check judged r²SCAN+rVV10's mean errors by pass marks that we fixed beforehand. Its measurements are mostly of small molecules, and its desorptions mostly of weakly bound ones, near 200 K. The 55 free-energy barriers to desorption from metals were 22% off, mostly too high, which passes, but is no better than guessing one value for all (rev-vdW-DF2 was 30% off, mostly too low, and misses). Without Au and Ag r²SCAN+rVV10's error is 32%, which would miss. The 31 on bare oxides and graphite were 18% off, which passes (rev-vdW-DF2 was 29% off, and misses). The 20 prefactors of desorption were 1.5 decades off, mostly too high, which only just passes, but is no better than guessing one value for all. The 16 free-energy barriers to a first reaction on metals were 26% off, mostly too low, which misses (rev-vdW-DF2 was 26% off, mostly too low, and misses). The 14 free-energy barriers to a layer's decomposition on metals were 51% off, mostly too high, which misses, and is no better than guessing one value for all (rev-vdW-DF2 was 50% off, and misses). The worst was four times too high, in a perfect layer that left its fragments no free site, and 3 more layers gave no value. The 10 chances that a precursor reacts at a collision were 4.2 decades off, too high in 8, which misses, and is no better than guessing one value for all (rev-vdW-DF2 was 4.0 decades off, too high in 8, and misses). About half of those references are our estimates from the dose that saturates a face, whereas the calculation is for its best site. The 12 chances that H₂ or CH₄ reacts at a collision with a metal were 1.6 decades off, too high in 12, which passes (rev-vdW-DF2 was 1.0 decades off, too high in 10, and passes). The 43 full layers' densities were 27% off, which misses. On metals the outcome was right for 42 of 43 molecules that react on heating, and 18 of 27 that leave whole, which misses. Another 5 of its slowest cases hadn't ended. No rate was checked for a precursor of Mo, Ru or Hf, on a native oxide, or for any precursor on a layer. The SiO₂ slab isn't in its lowest form. The values here count from the slab as it was prepared, unless they say otherwise.", "definitions": "Energies are electronic ones, in eV, with no zero-point term. A binding energy, a top and a reaction energy count from the surface and the molecule apart, and are negative where they lie lower. A reaction's top is its highest saddle, or what stands in for one, and its products may lie higher still. Its barrier is that top above the whole molecule's bound state, as it's given. No barrier was searched between that state and the gas or a path's start, so the desorption barrier is taken as the binding's size. A reaction's values are those of the site where its path was followed, and its product may lie lower at another. A table of the fastest reaction's rates takes each method's own fastest at each temperature. But on a layer each reaction's way in from the gas was followed too, and gives the top where it's the harder step. A layer's loss counts from the intact layer, with any co-reactant apart. It's that of one of the better-held molecules, so a weaker one may go sooner, and the last ones later. A method that has no value for it is given r²SCAN+rVV10's in the fates. Those and the uptakes are a freshly dosed layer's, before any co-reactant. A star marks what is bound to the surface, and ·H a molecule or ligand that has taken up a hydrogen.", "rates": {"about": "Rates are by transition-state theory, from each named method's energies on r²SCAN+rVV10's structures, with a value for each temperature. The spread is the range of the methods' logarithms. rev-vdW-DF2 and optB88-vdW are close kin, so their agreement shows little. Gases are ideal, with their translation, rigid rotation, symmetry number and spin. Calculated vibrations are r²SCAN+rVV10's harmonic ones, of the whole molecule and of the surface's light atoms that it engages. A small imaginary one counts as real, and any under 50 cm⁻¹ is raised to that. Vibrations from the clean face are r²SCAN+rVV10's harmonic ones for the same sort of state without the inhibitor, so they leave out any entropy that crowding takes. Estimated vibrations come from a rule of ours, which turns a gas's rigid motions into soft vibrations and is fitted to calculated ones, so their prefactors are only typical ones. On 919 calculated states, most of them outside that fit, it misses the free energy's thermal part by 12% on average (about 13-fold in a rate at 280 °C), and by far more with bulky ligands, so it's shifted to match a like calculated state where there is one. Every site is taken to cover 0.2 nm², to match the calculated one, to ignore its neighbours and to trap each molecule that strikes it while it's empty. Desorption follows from that by detailed balance. “At once” marks a constant over kT/h, about 10¹³ s⁻¹, where this theory fails and no spread is given. A reaction's rate is how fast an unreacted site is converted for good, if that were its only reaction. A product can fall back until its by-product leaves, or until a further step uses it up, which is assumed to take a second. Only the time that a site spends unreacted is counted, so a rate can exceed that step's. A reaction with no barrier, whose product lies below the bound molecule, is taken straight from the gas, with no wait as that molecule, so its rate is an upper limit. A layer's group that leaves as a molecule counts as lost only once it's in the gas. An H atom that splits off an arriving molecule on a metal is assumed not to return. The rate includes the wait for a molecule, so it can't exceed the collisions, and methods that all reach that limit may still differ on the barrier. Tunnelling, other conformers and a weakly bound molecule's free gliding are left out, so the spread isn't the whole error. These are single steps on an ideal face, and not rates of growth.", "celsius": [250, 400, 550], "pressures_Pa": {"precursor": 10, "inhibitor": 100}}, "surfaces": {"Mo(110)": {"is": "bare Mo(110)", "work_function_eV": {"r²SCAN+rVV10": 4.74}}, "SiO₂": {"is": "amorphous SiO₂ with 4.1 OH per nm²", "note": "This is one patch of 1.5 nm² of one glass, whose sites differ from each other and from other patches'. It has strained small rings, and hollows about 5 Å deep.", "slab's_band_edges_from_the_vacuum_eV": {"r²SCAN+rVV10": {"highest_filled": -8.15, "lowest_empty": -1.93}, "HSE06-D3(BJ)": {"highest_filled": -9.09, "lowest_empty": -1.75}}}}, "precursor_on_the_clean_surfaces": {"Mo(110)": {"cell": "1.12 nm², 64 atoms before the gas, 3×3 k-points and 540 eV", "doubts": ["Some of these results are doubtful; see the notes after them."], "whole_molecule": {"held_by": "4 bonds between its Mo and the face's Mo, 4 bonds between its O and the face's Mo and 5 bonds between its Cl and the face's Mo", "shortest_distances_Å": {"its Mo to the face's Mo": 2.39, "its O to the face's Mo": 1.91, "its Cl to the face's Mo": 2.51}, "its_most_stretched_bond": "Mo–Cl, by 27%", "bader_charge_of_the_bound_molecule_e": -2.42, "binding_energy_eV": {"r²SCAN+rVV10": -5.06, "rev-vdW-DF2": -4.54, "optB88-vdW": -4.52, "spread": "0.54 eV (11%)"}, "vibrations": "calculated", "desorption": {"log10_prefactor_per_second_at_400_C": 17.6, "log10_rate_constant_per_second": {"r²SCAN+rVV10": [-30.1, -19.5, -12.7], "rev-vdW-DF2": [-25.1, -15.5, -9.5], "optB88-vdW": [-24.9, -15.4, -9.4], "spread": [5.2, 4.1, 3.3]}}}, "fastest_reaction_by_r²SCAN+rVV10_at_400_C": {"equation": "MoO₂Cl₂ → MoO₂Cl* + Cl*", "doubts": ["Some of these results are doubtful; see the notes after them."], "sort": "scission of its Mo–Cl bond", "bader_charge_of_the_gas's_atoms_at_its_end_e": -2.71, "reaction_energy_eV": {"r²SCAN+rVV10": -5.98, "rev-vdW-DF2": -5.35, "optB88-vdW": -5.3, "spread": "0.68 eV (11%)"}, "vibrations": "calculated", "notes_on_the_results": {"doubts": ["No barrier was found on the path to its product, so its rate is an upper limit.", "Its reaction energy is that of a lower form of the product, to which no way was calculated."]}}, "other_reactions": [{"equation": "MoO₂Cl₂ → MoOCl* + O* + Cl*, in which further bonds part too", "doubts": ["Some of these results are doubtful; see the notes after them."], "r²SCAN+rVV10": {"reaction_energy_eV": -6.15}, "notes_on_the_results": {"doubts": ["Another proposed path, which might be lower, came to nothing in DFT.", "One of its bonds parts where no saddle was located, so its saddle is that of another stage.", "Bonds other than its own changed too, and the energies include that."]}}], "notes_on_the_results": {"doubts": ["The bound molecule has a bond far longer than in the gas (Mo–Cl, by 27%), so it's only loosely called whole.", "The single point of the bound molecule has a force of 0.18 eV/Å, where the run that made its structure had 0.02. That run had no spin, and the single point has moments."]}}, "SiO₂": "It isn't given here."}, "inhibitor_on_the_clean_surfaces": {"Mo(110)": {"cell": "1.12 nm², 64 atoms before the gas, 3×3 k-points and 540 eV", "whole_molecule": {"held_by": "2 bonds between its B and the face's Mo, 1 bond between its H and the face's Mo and 2 bonds between its O and the face's Mo", "shortest_distances_Å": {"its B to the face's Mo": 2.29, "its H to the face's Mo": 1.82, "its O to the face's Mo": 2.27}, "its_most_stretched_bond": "B–H, by 16%", "bader_charge_of_the_bound_molecule_e": -0.71, "binding_energy_eV": {"r²SCAN+rVV10": -2.12, "rev-vdW-DF2": -1.8, "optB88-vdW": -1.79, "spread": "0.33 eV (16%)"}, "vibrations": "calculated", "desorption": {"log10_prefactor_per_second_at_400_C": 17.2, "log10_rate_constant_per_second": {"r²SCAN+rVV10": [-2.8, 1.7, 4.5], "rev-vdW-DF2": [0.2, 4.0, 6.4], "optB88-vdW": [0.3, 4.1, 6.5], "spread": [3.1, 2.4, 2.0]}}}, "fastest_reaction_by_r²SCAN+rVV10_at_400_C": {"equation": "HBpin → B(pin)* + H*", "doubts": ["Some of these results are doubtful; see the notes after them."], "sort": "scission of its B–H bond", "lengths_at_its_top_Å": {"B–H, parting": 1.71}, "bader_charge_of_the_gas's_atoms_at_its_end_e": -1.07, "reaction_energy_eV": {"r²SCAN+rVV10": -2.34, "rev-vdW-DF2": -2.0, "optB88-vdW": -1.98, "spread": "0.36 eV (15%)"}, "vibrations": "calculated", "log10_prefactor_per_second_at_400_C": 13.4, "notes_on_the_results": {"doubts": ["By r²SCAN+rVV10 at 400 °C its H could return within a second, so its rate holds only if that H is carried off."]}}, "other_reactions": [{"equation": "HBpin → C₆H₁₂BO₂* + H*, by C–H scission", "doubts": ["Some of these results are doubtful; see the notes after them."], "r²SCAN+rVV10": {"reaction_energy_eV": -2.65}, "notes_on_the_results": {"doubts": ["Its reaction energy is that of a lower form of the product, to which no way was calculated."]}}]}, "SiO₂": {"cell": "1.45 nm², 101 atoms before the gas, 1×1 k-points and 540 eV", "whole_molecule": {"held_by": "2 hydrogen bonds between its O and the face's H", "shortest_distances_Å": {"its O to the face's H": 1.84}, "bader_charge_of_the_bound_molecule_e": 0.05, "binding_energy_eV": {"r²SCAN+rVV10": -1.01, "rev-vdW-DF2": -0.98, "optB88-vdW": -1.21, "HSE06-D3(BJ)": -1.07, "ωB97M-V": -1.03, "spread": "0.23 eV (23%)"}, "vibrations": "calculated", "desorption": {"log10_prefactor_per_second_at_400_C": 17.1, "log10_rate_constant_per_second": {"r²SCAN+rVV10": [8.6, 10.5, 11.7], "rev-vdW-DF2": [8.9, 10.7, 11.9], "optB88-vdW": [6.7, 9.0, 10.5], "HSE06-D3(BJ)": [8.0, 10.1, 11.3], "ωB97M-V": [8.4, 10.3, 11.6], "spread": [2.2, 1.7, 1.4]}}}, "fastest_reaction_by_r²SCAN+rVV10_at_400_C": {"equation": "O–H* + HBpin → O–B(pin)* + H₂", "sort": "exchange of its H with the face's O–H", "lengths_at_its_top_Å": {"O–H, parting": 1.15, "B–H, parting": 1.35, "H–H, forming": 1.06, "B–O, forming": 1.48}, "reaction_energy_with_the_by_product_in_the_gas_eV": {"r²SCAN+rVV10": -0.94, "rev-vdW-DF2": -0.84, "optB88-vdW": -0.98, "HSE06-D3(BJ)": -0.86, "ωB97M-V": -0.91, "spread": "0.14 eV (15%)"}, "desorption_barrier_of_the_by_product_eV": {"r²SCAN+rVV10": 0.06, "rev-vdW-DF2": 0.07, "optB88-vdW": 0.09, "HSE06-D3(BJ)": 0.09, "ωB97M-V": 0.08, "spread": "0.03 eV"}, "vibrations": "calculated", "log10_prefactor_per_second_at_400_C": 11.2}}}, "inhibitor_layers": {"Mo(110)": {"form": "a layer of BC₆H₁₂O₂ from HBpin, held by B–Mo and O–Mo bonds (HBpin → BC₆H₁₂O₂* + ½ H₂)", "molecules_in_the_cell": 4, "molecules_per_nm2": 2.6, "height_Å": 6.0, "bonds_to_the_face": {"B–Mo": {"for_each_molecule": 2.0, "mean_Å": 2.46}, "O–Mo": {"for_each_molecule": 2.0, "mean_Å": 2.34}}, "share_of_the_face_hidden_from_above": 0.93, "widest_opening_from_above_Å": 1.2, "widest_opening_with_one_missing_Å": 5.3, "energy_of_adding_the_first_eV": {"r²SCAN+rVV10": -1.54, "rev-vdW-DF2": -1.33, "optB88-vdW": -1.34, "spread": "0.21 eV (14%)"}}, "SiO₂": {"form": "a layer of BC₆H₁₂O₂ from HBpin, held by B–O bonds, in place of some of the face's H (HBpin + H* → BC₆H₁₂O₂* + H₂)", "doubts": ["Some of these results are doubtful; see the notes after them."], "molecules_in_the_cell": 4, "molecules_per_nm2": 2.8, "height_Å": 4.7, "bonds_to_the_face": {"B–O": {"for_each_molecule": 1.0, "mean_Å": 1.36}}, "share_of_the_face_hidden_from_above": 0.91, "widest_opening_from_above_Å": 1.2, "widest_opening_with_one_missing_Å": 4.7, "face's_protons_left_in_the_cell": {"O–H": 2}, "energy_of_adding_the_first_eV": {"r²SCAN+rVV10": -1.79, "rev-vdW-DF2": -1.7, "optB88-vdW": -1.96, "HSE06-D3(BJ)": -1.77, "ωB97M-V": -1.78, "spread": "0.26 eV (15%)"}, "loss_by_heat": {"equation": "C₆H₁₂BO₃* + H* → C₆H₁₃BO₃", "doubts": ["Some of these results are doubtful; see the notes after them."], "reaction_energy_with_the_by_product_in_the_gas_eV": {"r²SCAN+rVV10": 2.33, "rev-vdW-DF2": 1.97, "optB88-vdW": 2.36, "HSE06-D3(BJ)": 2.25, "ωB97M-V": 2.39, "spread": "0.42 eV (18%)"}, "vibrations": "calculated and estimated", "log10_rate_per_molecule_per_second": {"r²SCAN+rVV10": [-5.4, -1.2, 1.5], "rev-vdW-DF2": [-3.5, 0.3, 2.7], "optB88-vdW": [-4.4, -0.4, 2.1], "HSE06-D3(BJ)": [-5.2, -1.0, 1.7], "ωB97M-V": [-5.7, -1.4, 1.3], "spread": [2.2, 1.7, 1.4]}, "notes_on_the_results": {"doubts": ["Its top has no imaginary vibration among the atoms that were moved, so it's very flat, or needs more of the face to move.", "The step C₆H₁₂BO₃* + H* → C₆H₁₃BO₃ uses up a cell's 2 remaining acidic H, so by itself it can take at most 2 of its 4 molecules, and only thins the layer.", "The layer is crowded, in that its weakest molecule gains up to 0.8 eV less than a lone one in r²SCAN+rVV10. Any one molecule's loss can relieve that, so a fast loss may only thin the layer."]}}, "notes_on_the_results": {"doubts": ["By r²SCAN+rVV10 this form wouldn't be taken up in 100 s at 100 Pa and then stay for a second, between 100 and 300 °C, so the layer may not form.", "Its first molecule's energy is -1.79 eV in r²SCAN+rVV10, where the separate calculation of its reactions on the clean face gave -0.94, at another site or in another pose or cell."]}}}, "precursor_on_a_full_layer": {"Mo(110)": {"cell": "1.54 nm², with 172 atoms in the slab and its layer, 2×2 k-points and a cutoff of 540 eV", "doubts": ["Some of these results are doubtful; see the notes after them."], "whole_molecule": {"held_by": "the charge that it has traded with the surface, with no bond or hydrogen bond, going by distances", "shortest_distances_Å": {"its O to an inhibitor's H": 2.4}, "height_of_its_Mo_above_the_undisturbed_layer's_highest_heavy_atom_Å": 1.6, "bader_charge_of_the_bound_molecule_e": -0.62, "binding_energy_eV": {"r²SCAN+rVV10": -1.07, "rev-vdW-DF2": -0.92, "optB88-vdW": -1.12, "spread": "0.20 eV (19%)"}, "vibrations": "estimated", "desorption": {"log10_prefactor_per_second_at_400_C": 16.4, "log10_rate_constant_per_second": {"r²SCAN+rVV10": [7.5, 9.5, 10.8], "rev-vdW-DF2": [9.0, 10.7, 11.7], "optB88-vdW": [7.0, 9.1, 10.4], "spread": [2.0, 1.6, 1.3]}}}, "other_reactions": [{"doubts": ["Some of these results are doubtful; see the notes after them."], "r²SCAN+rVV10": {"reaction_energy_eV": -3.57}, "notes_on_the_results": {"doubts": ["Its top is a constrained structure, and no saddle.", "Its top is a structure with the whole precursor held where its way in between the inhibitors was hardest in the learned potential. That top, and so the barrier, are those of getting in between the inhibitors, and not of the change in bonds.", "Other bonds changed too, or an inhibitor was pushed up, and the energies include that."]}}, {"doubts": ["Some of these results are doubtful; see the notes after them."], "r²SCAN+rVV10": {"reaction_energy_eV": -4.21}, "notes_on_the_results": {"doubts": ["Its top is a constrained structure, and no saddle.", "Its top is a structure with the whole precursor held where its way in between the inhibitors was hardest in the learned potential. That top, and so the barrier, are those of getting in between the inhibitors, and not of the change in bonds.", "Other bonds changed too, or an inhibitor was pushed up, and the energies include that."]}}], "notes_on_the_results": {"doubts": ["The bound precursor is partly or wholly an ion, with no bond to the face or the layer. Such ions repel, so this binding holds only for about one to a cell, and doesn't show that they would fill the sites. No hybrid checked that transfer of charge, which semilocal functionals tend to overstate."]}}, "SiO₂": {"note": "These take the layer as given, though r²SCAN+rVV10 doesn't show it to stay at 250 or 400 or 550 °C.", "cell": "1.45 nm², with 181 atoms in the slab and its layer, 1×1 k-points and a cutoff of 540 eV", "whole_molecule": {"held_by": "no bond or hydrogen bond, going by distances", "shortest_distances_Å": {"its Mo to an inhibitor's H": 2.95}, "height_of_its_Mo_above_the_undisturbed_layer's_highest_heavy_atom_Å": 0.3, "bader_charge_of_the_bound_molecule_e": -0.01, "binding_energy_eV": {"r²SCAN+rVV10": -0.47, "rev-vdW-DF2": -0.38, "optB88-vdW": -0.6, "HSE06-D3(BJ)": -0.54, "ωB97M-V": -0.51, "spread": "0.22 eV (47%)"}, "vibrations": "estimated", "desorption": {"log10_rate_constant_per_second": {"r²SCAN+rVV10": ["at once", "at once", "at once"], "rev-vdW-DF2": ["at once", "at once", "at once"], "optB88-vdW": [12.0, 13.0, "at once"], "HSE06-D3(BJ)": [12.6, "at once", "at once"], "ωB97M-V": [12.9, "at once", "at once"]}}}, "fastest_reaction_by_r²SCAN+rVV10_at_400_C": {"equation": "O–H* + MoO₂Cl₂ → O–MoO₂Cl* + HCl", "sort": "exchange of its Cl with the face's O–H", "lengths_at_its_top_Å": {"O–H, parting": 1.45, "H–Cl, forming": 1.38, "Mo–O, forming": 2.02}, "reaction_energy_with_the_by_product_in_the_gas_eV": {"r²SCAN+rVV10": 0.96, "rev-vdW-DF2": 1.19, "optB88-vdW": 0.94, "HSE06-D3(BJ)": 0.95, "ωB97M-V": 0.82, "spread": "0.37 eV (39%)"}, "desorption_barrier_of_the_by_product_eV": "The products lie under 0.1 eV higher apart than where the path ended, which may be a strained state.", "vibrations": "estimated", "log10_prefactor_per_second_at_400_C": 12.4, "notes_on_the_results": {"doubts": ["The search met a form of the layer that lies 0.21 eV below the one that it was given, and its energies count from that."]}}, "other_reactions": [{"equation": "O–[C₆H₁₂BO₂]* + MoO₂Cl₂ → O–MoOCl₂(O[C₆H₁₂BO₂])*, where the inhibitor's group is in square brackets", "doubts": ["Some of these results are doubtful; see the notes after them."], "r²SCAN+rVV10": {"reaction_energy_eV": -0.23}, "notes_on_the_results": {"doubts": ["At 400 °C its product mostly falls back.", "Its saddle wasn't followed down to the reactants and the products.", "The search met a form of the layer that lies 0.15 eV below the one that it was given, and its energies count from that."]}}], "notes_on_the_results": {"doubts": ["The search met a form of the layer that lies 0.15 eV below the one that it was given, and its energies count from that."]}}}, "precursor_on_a_layer_with_one_molecule_missing": {"Mo(110)": {"cell": "1.54 nm², with 151 atoms in the slab and its layer, 2×2 k-points and a cutoff of 540 eV", "not_searched": ["No further reaction was searched, since in the learned potential the precursor reacts freely with the face itself."], "whole_molecule": {"held_by": "bonding of its Mo to the face's Mo, bonding of its O to the face's Mo and bonding of its Cl to the face's Mo", "shortest_distances_Å": {"its O to the face's Mo": 2.06, "its Mo to the face's Mo": 2.32}, "height_of_its_Mo_above_the_undisturbed_layer's_highest_heavy_atom_Å": -3.4, "bader_charge_of_the_bound_molecule_e": -2.34, "binding_energy_eV": {"r²SCAN+rVV10": -5.68, "rev-vdW-DF2": -5.16, "optB88-vdW": -5.29, "spread": "0.52 eV (9%)"}, "vibrations": "estimated", "desorption": {"log10_prefactor_per_second_at_400_C": 18.2, "log10_rate_constant_per_second": {"r²SCAN+rVV10": [-35.5, -23.5, -15.9], "rev-vdW-DF2": [-30.5, -19.6, -12.8], "optB88-vdW": [-31.8, -20.6, -13.6], "spread": [5.0, 3.9, 3.1]}}}, "fastest_reaction_by_r²SCAN+rVV10_at_400_C": {"equation": "MoO₂Cl₂ → MoO₂Cl* + Cl*", "doubts": ["Some of these results are doubtful; see the notes after them."], "sort": "scission of its Mo–Cl bond", "reaction_energy_eV": {"r²SCAN+rVV10": -5.92, "rev-vdW-DF2": -5.42, "optB88-vdW": -5.52, "spread": "0.50 eV (8%)"}, "vibrations": "from the clean face and estimated", "notes_on_the_results": {"doubts": ["No barrier was found on the path to its product, so its rate is an upper limit.", "That nothing hinders its way from the gas is the learned potential's finding alone.", "Its product is a lower form that another search met, perhaps at another place, and no path to that form was searched."]}}, "other_reactions": [{"equation": "MoO₂Cl₂ → its products* (Mo–Cl parted)", "doubts": ["Some of these results are doubtful; see the notes after them."], "r²SCAN+rVV10": {"reaction_energy_eV": -5.92}, "notes_on_the_results": {"doubts": ["No barrier was found.", "That nothing hinders its way from the gas is the learned potential's finding alone."]}}]}, "SiO₂": {"note": "These take the layer as given, though r²SCAN+rVV10 doesn't show it to stay at 250 or 400 or 550 °C.", "cell": "1.45 nm², with 161 atoms in the slab and its layer, 1×1 k-points and a cutoff of 540 eV", "whole_molecule": {"held_by": "no bond or hydrogen bond, going by distances", "shortest_distances_Å": {"its Mo to the face's O": 3.09}, "height_of_its_Mo_above_the_undisturbed_layer's_highest_heavy_atom_Å": -2.8, "bader_charge_of_the_bound_molecule_e": -0.01, "binding_energy_eV": {"r²SCAN+rVV10": -0.64, "rev-vdW-DF2": -0.51, "optB88-vdW": -0.78, "HSE06-D3(BJ)": -0.77, "spread": "0.27 eV (42%)"}, "vibrations": "estimated", "desorption": {"log10_prefactor_per_second_at_400_C": 16.4, "log10_rate_constant_per_second": {"r²SCAN+rVV10": [11.7, 12.7, "at once"], "rev-vdW-DF2": [12.9, "at once", "at once"], "optB88-vdW": [10.3, 11.7, 12.5], "HSE06-D3(BJ)": [10.4, 11.8, 12.6], "spread": [2.6, null, null]}}}, "fastest_reaction_by_r²SCAN+rVV10_at_400_C": {"equation": "O–H* + MoO₂Cl₂ → O–MoO₂Cl* + HCl", "sort": "exchange of its Cl with the face's O–H", "lengths_at_its_top_Å": {"O–H, parting": 1.32, "H–Cl, forming": 1.45, "Mo–O, forming": 2.01}, "reaction_energy_with_the_by_product_in_the_gas_eV": {"r²SCAN+rVV10": 0.18, "rev-vdW-DF2": 0.29, "optB88-vdW": 0.1, "HSE06-D3(BJ)": 0.13, "spread": "0.19 eV (106%)"}, "desorption_barrier_of_the_by_product_eV": {"r²SCAN+rVV10": 0.39, "rev-vdW-DF2": 0.36, "optB88-vdW": 0.46, "HSE06-D3(BJ)": 0.4, "spread": "0.10 eV (26%)"}, "vibrations": "calculated and estimated", "log10_prefactor_per_second_at_400_C": 11.7}, "other_reactions": [{"equation": "O–[C₆H₁₂BO₂]* + MoO₂Cl₂ → O–MoOCl₂(O[C₆H₁₂BO₂])*, where the inhibitor's group is in square brackets", "r²SCAN+rVV10": {"reaction_energy_eV": -0.17}, "notes_on_the_results": {"doubts": ["At 400 °C its product mostly falls back."]}}]}}, "comparison": {"about": "These are calculated steps on ideal slabs, and no forecast of whether or where a film grows, even where the methods agree. A rule that we built on such steps called 22 of 50 published cases of selective deposition rightly (44%), where always saying “no selectivity” gets 25. What follows comes from the same states as the rates above. The precursor's uptake is how often an empty site gains it for at least a second. Where the bound molecule stays that long, every collision is assumed to count, less any that a calculated saddle before that state turns back. Otherwise it's the collisions times the chance of its likeliest reaction that leaves its central atom there. It has a range where a product can fall back or carry that atom off, or where the whole molecule, if it ignored its neighbours, would fill most sites but leaves within a second, as the further step that uses that state up takes a second or no time. Where r²SCAN+rVV10 has a by-product leave within that second, its calculated exit is the further step, and gives no range. By our own criterion the inhibitor stays where a lone molecule takes the layer's form within 100 s at 100 Pa, and then can't return to the gas within a second. A form that loses an H to a metal, or an acidic one to a bare metallic nitride's N or a metal's adsorbed O (whose hop to the metal is assumed), stays instead unless it's over 0.2 eV uphill in free energy, with that H adsorbed or gone as H₂ at 0.1 Pa, and always where we lack the H's energy. The layer is then taken to be complete, unless heat removes one of its molecules, or takes one over the top of a scission on a metal (other than a β hydrogen's), within a second, which may only thin it, and the precursor then has no rate. Nor has it where a form that wouldn't last crosses such a top, or loses one of two fragments other than H, sooner than it returns to the gas. Otherwise, where no form stays the surface is taken to be clean, though a few molecules may still break there, and where only another form does, whose layer wasn't calculated, the precursor has no rate. A layer is full by our own cut-off on what a further molecule gains, and a missing molecule's site is as it was before the inhibitor came. Further bonds, cross-links and reactions of a molecule's leftover ligands are left out, and only a few sorts of loss were searched. A form that has given off a by-product is assumed not to return, though on a hydroxylated oxide it might, by taking a neighbouring OH's proton.", "the_inhibitor's_fate": {"Mo(110)": {"note": "These leave out its decomposition, which has no calculated rate.", "r²SCAN+rVV10": ["stays unless it decomposes", "stays unless it decomposes", "stays unless it decomposes"], "rev-vdW-DF2": ["stays unless it decomposes", "stays unless it decomposes", "stays unless it decomposes"], "optB88-vdW": ["stays unless it decomposes", "stays unless it decomposes", "stays unless it decomposes"]}, "SiO₂": {"r²SCAN+rVV10": ["doesn't stay by the paths that were found", "doesn't stay by the paths that were found", "is thinned by heat"], "rev-vdW-DF2": ["doesn't stay by the paths that were found", "doesn't stay by the paths that were found", "reacts too slowly to stay"], "optB88-vdW": ["doesn't stay by the paths that were found", "doesn't stay by the paths that were found", "reacts too slowly to stay"], "HSE06-D3(BJ)": ["doesn't stay by the paths that were found", "doesn't stay by the paths that were found", "reacts too slowly to stay"], "ωB97M-V": ["doesn't stay by the paths that were found", "doesn't stay by the paths that were found", "reacts too slowly to stay"]}}, "at_400_C": {"the inhibitor": "By r²SCAN+rVV10, on Mo(110) the inhibitor stays unless it decomposes, and on SiO₂ it doesn't stay by the paths that were found. On Mo(110) no rate is given for the layer's loss by heat or H₂. On SiO₂ the inhibitor would react in about 10^2.2 s, so a longer dose or a slightly lower barrier would leave some of it. The film's own surface is like Mo(110), so in this model further doses of the inhibitor would fare on the film as they do there."}}}